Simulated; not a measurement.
{"formula": "TlInTe2", "space_group": "I4/mcm", "property": "lattice thermal conductivity", "of": {"temperature_K": 600}, "method": {"name": "the phonons' Boltzmann equation with three-phonon, four-phonon and isotope scattering, and wave-like tunnelling between branches, on forces from r²SCAN+rVV10", "program": "The DFT code, phono3py 4.13 and FourPhonon 1.3, with our own scripts for the force constants", "known_error": "In our tests near 300 K, some in PBEsol, crystals that were too anharmonic for this method or had imaginary modes came out at 0.3 to 4 times the measured value."}, "notes": ["Wavevectors q are in the reciprocal axes of the conventional cell.", "The vibrations are calculated without spin–orbit coupling, which can shift them with such heavy atoms.", "The remaining notes are on the crystal's structure and ground state.", "Without spin–orbit coupling, a narrow gap in r²SCAN+rVV10 of a compound of Sb, Te, Hg or Tl can be too wide as well as too narrow."], "caution": "Some of these results are doubtful; see the notes after them.", "values": {"conductivity_W_per_m_K": null}, "structure": {"cell": {"a": 8.524, "c": 7.22}, "sites": [["Tl", "4a", 0, 0, 0.25], ["In", "4b", 0, 0.5, 0.25], ["Te", "8h", 0.1803, 0.6803, 0]], "relaxed_in": "r²SCAN+rVV10", "starting_structure": "a measured one from the Crystallography Open Database"}, "measured": ["The measured thermal conductivity of the lattice is about 0.5 W/(m K), near room temperature (Jana et al., Journal of the American Chemical Society, 2017).", "Defects scatter too, so a real sample's value tends to lie below a perfect crystal's."], "ground_state": {"method": "r²SCAN+rVV10", "program": "dft", "energy_above_hull_meV_per_atom": 0, "magnetic_order": "none"}, "notes_on_the_results": {"notes": ["The conductivity isn't settled, since in displacements as large as thermal motion's at 600 K the cubic forces are 31.2% of the harmonic ones, and we trust force constants of the lattice at rest only up to 30%. The fitted force constants give no imaginary phonon.", "Its phonons' widths are on average 15.8% of their frequencies, counting none as over 100%, where we trust this perturbation theory only up to 8%. Without four-phonon scattering, whose calculated rates are unsure once they are so high, the mean width would be 7.9%. The solution itself came to 0.27 W/(m K), as a mean over directions. That and the figures below may be far off, and count as no values. In our tests, crystals that were too anharmonic mostly came out at 0.4 to 0.9 times their measured conductivities, but CuI at 4 times. The force constants were fitted to the forces in 90 randomly displaced supercells, with Born charges found by perturbation theory with r²SCAN.", "By direction, the solution came to 0.17 W/(m K) in the plane of a and b, and 0.47 along c.", "The heat capacity is 1.26 MJ/(m³ K). In displacements as large as classical thermal motion's, the cubic forces are 31% of the harmonic ones. The strongest bonds set that figure, which says little of a loosely held atom. Over all the modes, most of which carry little heat, the phonons' widths are on average 15.8% of their frequencies, and would be 7.9% without four-phonon scattering. Four-phonon collisions make 40% of the scattering of those that carry the heat.", "Half of the heat is carried by phonons below 38 cm⁻¹, and nine tenths below 155, in a spectrum that reaches 189 and whose widest gap runs from 91 to 107. Half is carried by free paths of over 1.5 nm, in modes that hold 3.5% of the heat capacity. Half is carried by phonons that are faster than 1.2 km/s, and half by those that live longer than 1.3 ps. These medians follow whichever modes still carry the heat, so more scattering can raise them. Those figures are of the mean over directions. In the worst one, half of the heat is carried by modes that hold 0.21% of the heat capacity, and the carriers' velocities have a median component that way of 0.88 km/s, and their lifetimes a median of 5.0 ps. In the best, those are 4.2%, 1.1 km/s and 1.2 ps.", "By frequency, in steps of 20 cm⁻¹ from zero, the shares of the heat are 36, 17, 12, 8, 6, 3, 2, 7 and 7%, with 2% above 180. By branch, counted from the lowest at each wavevector, the first 6 carry 13, 18, 14, 1, 3 and 3%, and the other 18 together 47%.", "These are the 8 modes with the largest shares of the heat on this mesh of 1,458 wavevectors, each with its number of equivalent wavevectors, its frequency, speed and lifetime, and their joint share: branch 3 at q = (1/9, 0, 0), ×4, 10 cm⁻¹, 2.3 km/s, 16 ps, 3.4%; branch 2 at q = (1/9, 0, 1/9), ×8, 10 cm⁻¹, 1.4 km/s, 21 ps, 3.2%; branch 3 at q = (1/9, 0, 1/9), ×8, 18 cm⁻¹, 2.5 km/s, 6.5 ps, 2.9%; branch 2 at q = (1/9, 0, 0), ×4, 6 cm⁻¹, 1.4 km/s, 34 ps, 2.5%; branch 3 at q = (0, 0, 1/9), ×2, 15 cm⁻¹, 2.9 km/s, 12 ps, 2.4%; branch 1 at q = (1/9, 0, 0), ×4, 6 cm⁻¹, 1.3 km/s, 31 ps, 2.1%; branch 1 at q = (1/9, 0, 1/9), ×8, 9 cm⁻¹, 1.3 km/s, 14 ps, 1.8%; branch 3 at q = (1/9, 1/9, 0), ×4, 15 cm⁻¹, 2.4 km/s, 8.6 ps, 1.6%. The modes nearest Γ also stand for the longer waves that the mesh misses, so their shares, and those of the lowest frequencies, depend on the mesh. The four-phonon rates are sampled at random, so the lifetime and share of a mode that is scattered mostly that way can be far off.", "It would be 62% higher without four-phonon scattering, the same with one isotope of each element, and the same by relaxation times. Tunnelling between modes gives 28% of it, or 0.08 W/(m K), which is left out of the shares of the heat above. Our own correction for the longest sound waves, which phono3py's mesh samples poorly, gives 7% of the conductivity. In grains of 100 nm, whose walls scatter every phonon, it is 0.25 W/(m K), or 93% as much. That includes 0.08 W/(m K) of tunnelling, which was calculated again with the walls' scattering added to the modes' widths. Of the heat in those grains, tunnelling aside, half is carried below 42 cm⁻¹ and nine tenths below 157, and the lowest three branches carry 40%. With tunnelling, the conductivity within such a grain is 0.16 W/(m K) along a, 0.16 along b and 0.44 along c. Tunnelling isn't calculated again for the mean values without four-phonon scattering and with one isotope of each element, but is held at 0.08 W/(m K).", "By the fitted force constants, the lowest optical mode at Γ is 23 cm⁻¹, moving the atoms mostly along c, with 64% of its kinetic energy on Tl, 24% on Te and 11% on In; and the lowest mode of the waves that double the cell, at q = (1/2, 1/2, 0), is 17 cm⁻¹, moving the atoms mostly along c, with 98% of its kinetic energy on Tl. Under 40 cm⁻¹ the fit can be off by tens of cm⁻¹, and can hide a weak instability. A mode can be low because its atoms are heavy, so these shares needn't show which atom is held most loosely.", "At 600 K its phonons are strongly damped. Heat then also shifts their frequencies, which is left out, and can change the value by a third or more.", "A separate calculation of its harmonic spectrum, by frozen waves, found no imaginary mode at its own wavevectors."]}, "run_times": {"this_property": ["Drawing of randomly displaced supercells: 1 s on 4 vCPUs (AMD EPYC).", "r²SCAN+rVV10 single point, 39 runs: from 13 s (32 atoms, 6 k-points) to 1.8 min (32 atoms, 2×2×2 k-mesh) on 4 vCPUs, summing to 24 min.", "r²SCAN+rVV10 single point, 55 runs: from 6 s (32 atoms, 6 k-points) to 21 s (40 atoms, 2×2×2 k-mesh) on 16 vCPUs, summing to 11 min.", "r²SCAN DFPT permittivity and Born charges with their ground state (8 atoms, 5×5×5 k-mesh, further k-points of its own for the field's response): 53 s on 4 vCPUs (AMD EPYC 9R45).", "phono3py and FourPhonon, phonon Boltzmann transport with three-phonon scattering and randomly sampled four-phonon processes, after a fit of force constants to given forces (8 atoms, 1,458 three-phonon q-points): 3.0 min on 16 vCPUs (AMD EPYC).", "Together these used 5.3 vCPU-hours."]}}